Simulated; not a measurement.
{"material": "amorphous Si₀.₆Al₀.₄O₁.₈ on Ge", "family": "amorphous oxides melted in DFT on cubic channels", "design": {"channel": "Ge", "host": "Si", "guest": "Al", "share": 0.4, "nitrogen": 0}, "what": "one periodic stack of amorphous Si₀.₆Al₀.₄O₁.₈ and Ge(001), with two interfaces", "formula": "Al20Ge88O106Si30", "method": "A stack is periodic, with two abrupt interfaces on Ge(001), and has no native oxide, interlayer, hydrogen or fixed charge. The insulator has just enough extra anions to take the electrons of the faces' cut bonds. The insulator was first melted and quenched between the faces by the learned potential PET-MAD. It was melted again by Langevin dynamics in r²SCAN (420 eV, Γ point, steps of 3 fs, every mass set to 25 u), for 3.6 ps at 4500 K, and cooled over 8.1 ps. The channel was held as the potential had left it, and its outer three planes were freed below 1100 K. Then r²SCAN relaxed it for up to about eight steps at one k-point, with the channel's inner planes held, and lined up the two sides by the potentials at their atoms. The insulator's edges are medians over 6 cells of the glass alone, which PET-MAD quenched and r²SCAN relaxed. They are from PBE0 with 1/ε∞ of exact exchange, in one snapshot of PET-MAD's zero-point and 300 K vibrations. The channel's edges are HSE06's at r²SCAN's lattice, with the valence edge raised as spin–orbit coupling raises r²SCAN's. The code is our DFT code, but for the channel's lattice and spin–orbit shift and the glass's ε∞, which are VASP's.", "check_against_measurements": {"summary": "This method failed its check, on eight pairs whose measured values were already known, all by internal photoemission in one group. The insulator's conduction edge over the channel's valence edge was 0.46 eV off about its mean miss (root mean square), where 0.35 was asked. The same stacks gave about 0.6 without the DFT melt, and one value for every pair would give 0.22. The edge lay 0.4 eV too low on silicon, on average, with ZrO₂'s 0.9 eV too low, and 0.4 eV too high on Ge and GaAs. Barriers for holes weren't scored. The channel's gap, which the barrier for electrons subtracts, is unchecked, as are the density, the permittivity and the bonds.", "properties": {}}, "caveats": ["The channel's faces keep much of the shape that the potential gave them. In trials, about three quarters of silicon's bonds to the insulator outlasted the DFT melt, and a third of Ge's and GaAs's. A silica-rich glass may melt only in part, as half or more of a silica layer's bonds outlasted it too.", "A stack has a gap if r²SCAN gives it over 0.3 eV at its one k-point. The others are averaged in, and the mean is unsound if they are the majority.", "By our own rule, a cell is partly crystallised if its cations' strongest Bragg peak is over half a perfect crystal's. Glassy ones have 0.15 to 0.4 of it, and some lie between.", "The hybrid's gaps of these glasses can miss those of real films by about 2 eV either way. Silica's is 9.9 eV against a measured 8.9 (Afanas'ev and Stesmans, 2000)."], "this_stack": {"electron_barrier_ev": 3.758, "hole_barrier_ev": 4.333, "r2scan_gap_at_one_k_point_ev": 0.932}, "mean_of_all_stacks": {"electron_barrier_ev": 4.176, "hole_barrier_ev": 3.915, "percent_with_a_gap": 75.0}, "partly_crystallised": false, "strongest_bragg_peak_of_the_cations": 0.139, "mean_atom_of_the_channel_faces": {"bonds_to_insulator_anions": 1.875, "bonds_to_insulator_cations": 0.062, "bonds_along_the_face": 0.125, "share_with_under_four_bonds": 0.188}, "largest_force_left_ev_angstrom": 0.051, "without_the_dft_melt": {"electron_barrier_ev": 5.423, "hole_barrier_ev": 2.668}, "share_of_face_bonds_that_outlasted_the_dft_melt": 0.59, "share_of_insulator_bonds_that_outlasted_it": 0.44, "oxygen_oxygen_bonds": 0, "structure_from_learned_potential": {"lattice_angstrom": [[11.361, 0.0, 0.0], [0.0, 11.361, 0.0], [0.0, 0.0, 34.019]], "sites_fractional": [["Ge", 0.0485, 0.0206, 0.4233], ["Ge", 0.2408, 0.2468, 0.4201], ["Ge", 0.0082, 0.5074, 0.4073], ["Ge", 0.2202, 0.7133, 0.4143], ["Ge", 0.5064, 0.0008, 0.4115], ["Ge", 0.805, 0.3011, 0.4258], ["Ge", 0.5319, 0.5341, 0.4159], ["Ge", 0.7074, 0.6836, 0.4226], ["Ge", 0.132, 0.371, 0.3726], ["Ge", 0.3827, 0.1382, 0.3758], ["Ge", 0.1344, 0.8783, 0.3758], ["Ge", 0.3779, 0.6225, 0.374], ["Ge", 0.6417, 0.379, 0.3795], ["Ge", 0.8858, 0.1276, 0.3847], ["Ge", 0.6333, 0.8593, 0.3787], ["Ge", 0.8669, 0.631, 0.3745], ["Ge", 0.9987, 0.2458, 0.3353], ["Ge", 0.2579, 0.0059, 0.3346], ["Ge", 0.9994, 0.7576, 0.3351], ["Ge", 0.2539, 0.4985, 0.3329], ["Ge", 0.5089, 0.2599, 0.3355], ["Ge", 0.756, 0.0003, 0.339], ["Ge", 0.5014, 0.7518, 0.3339], ["Ge", 0.7515, 0.5012, 0.3331], ["Ge", 0.125, 0.125, 0.2922], ["Ge", 0.375, 0.375, 0.2922], ["Ge", 0.125, 0.625, 0.2922], ["Ge", 0.375, 0.875, 0.2922], ["Ge", 0.625, 0.125, 0.2922], ["Ge", 0.875, 0.375, 0.2922], ["Ge", 0.625, 0.625, 0.2922], ["Ge", 0.875, 0.875, 0.2922], ["Ge", 0.0, 0.0, 0.2505], ["Ge", 0.25, 0.25, 0.2505], ["Ge", 0.0, 0.5, 0.2505], ["Ge", 0.25, 0.75, 0.2505], ["Ge", 0.5, 0.0, 0.2505], ["Ge", 0.75, 0.25, 0.2505], ["Ge", 0.5, 0.5, 0.2505], ["Ge", 0.75, 0.75, 0.2505], ["Ge", 0.125, 0.375, 0.2087], ["Ge", 0.375, 0.125, 0.2087], ["Ge", 0.125, 0.875, 0.2087], ["Ge", 0.375, 0.625, 0.2087], ["Ge", 0.625, 0.375, 0.2087], ["Ge", 0.875, 0.125, 0.2087], ["Ge", 0.625, 0.875, 0.2087], ["Ge", 0.875, 0.625, 0.2087], ["Ge", 0.0, 0.25, 0.167], ["Ge", 0.25, 0.0, 0.167], ["Ge", 0.0, 0.75, 0.167], ["Ge", 0.25, 0.5, 0.167], ["Ge", 0.5, 0.25, 0.167], ["Ge", 0.75, 0.0, 0.167], ["Ge", 0.5, 0.75, 0.167], ["Ge", 0.75, 0.5, 0.167], ["Ge", 0.125, 0.125, 0.1252], ["Ge", 0.375, 0.375, 0.1252], ["Ge", 0.125, 0.625, 0.1252], ["Ge", 0.375, 0.875, 0.1252], ["Ge", 0.625, 0.125, 0.1252], ["Ge", 0.875, 0.375, 0.1252], ["Ge", 0.625, 0.625, 0.1252], ["Ge", 0.875, 0.875, 0.1252], ["Ge", 0.9953, 0.9988, 0.0836], ["Ge", 0.2524, 0.2501, 0.0822], ["Ge", 0.9943, 0.5029, 0.0853], ["Ge", 0.254, 0.7488, 0.0866], ["Ge", 0.4983, 0.0005, 0.0829], ["Ge", 0.7505, 0.2512, 0.083], ["Ge", 0.5016, 0.4974, 0.0823], ["Ge", 0.747, 0.756, 0.0819], ["Ge", 0.1174, 0.378, 0.0453], ["Ge", 0.3719, 0.1183, 0.0399], ["Ge", 0.1244, 0.8657, 0.0471], ["Ge", 0.3716, 0.6259, 0.0434], ["Ge", 0.6251, 0.3714, 0.0401], ["Ge", 0.8702, 0.1235, 0.0413], ["Ge", 0.6187, 0.8796, 0.039], ["Ge", 0.8781, 0.6315, 0.043], ["Ge", 0.0213, 0.2305, 0.0042], ["Ge", 0.2216, 0.0003, 0.0023], ["Ge", 0.0564, 0.6984, 0.0069], ["Ge", 0.2125, 0.5311, 0.007], ["Ge", 0.5148, 0.2267, 0.9993], ["Ge", 0.7281, 0.022, 0.9977], ["Ge", 0.4575, 0.78, 0.0007], ["Ge", 0.7465, 0.5134, 0.0033], ["Si", 0.6787, 0.6244, 0.6413], ["O", 0.2941, 0.3326, 0.4583], ["Si", 0.9925, 0.113, 0.5462], ["O", 0.5383, 0.861, 0.5749], ["O", 0.9736, 0.9039, 0.9082], ["Al", 0.0906, 0.588, 0.8164], ["O", 0.2471, 0.9119, 0.8341], ["O", 0.7375, 0.8762, 0.4983], ["Al", 0.9315, 0.7432, 0.7425], ["Si", 0.0114, 0.4087, 0.6965], ["O", 0.9503, 0.6866, 0.6156], ["Si", 0.0827, 0.8669, 0.9351], ["O", 0.5475, 0.5812, 0.6446], ["Al", 0.2308, 0.7884, 0.8623], ["Si", 0.6924, 0.6073, 0.7308], ["O", 0.3792, 0.738, 0.6387], ["O", 0.0252, 0.9234, 0.4619], ["O", 0.2852, 0.7509, 0.4592], ["Al", 0.3712, 0.8506, 0.9251], ["O", 0.145, 0.4498, 0.7058], ["O", 0.7577, 0.9776, 0.6117], ["O", 0.7399, 0.8687, 0.8941], ["O", 0.3645, 0.7644, 0.5262], ["O", 0.1152, 0.1866, 0.5469], ["O", 0.1377, 0.142, 0.4385], ["Si", 0.8336, 0.0916, 0.622], ["Si", 0.0974, 0.327, 0.8034], ["O", 0.578, 0.6706, 0.7471], ["O", 0.498, 0.9136, 0.5009], ["Si", 0.2669, 0.0879, 0.6533], ["O", 0.6484, 0.6438, 0.8998], ["O", 0.4648, 0.4933, 0.4596], ["O", 0.401, 0.7617, 0.7946], ["O", 0.1834, 0.8337, 0.7641], ["O", 0.2942, 0.9484, 0.651], ["O", 0.4868, 0.5088, 0.9349], ["O", 0.3702, 0.1464, 0.8659], ["O", 0.3396, 0.5225, 0.6671], ["Al", 0.8238, 0.222, 0.8105], ["O", 0.7194, 0.2959, 0.7807], ["Al", 0.6094, 0.9442, 0.611], ["O", 0.119, 0.2616, 0.7633], ["O", 0.5758, 0.7531, 0.8327], ["O", 0.1459, 0.6393, 0.6609], ["O", 0.9592, 0.7133, 0.6947], ["O", 0.8101, 0.7238, 0.833], ["O", 0.7622, 0.551, 0.61], ["Si", 0.0032, 0.637, 0.6578], ["Si", 0.864, 0.619, 0.808], ["Si", 0.929, 0.1604, 0.6969], ["O", 0.2738, 0.4751, 0.9636], ["O", 0.9301, 0.116, 0.5879], ["O", 0.0018, 0.0849, 0.7331], ["Al", 0.2875, 0.2672, 0.8661], ["O", 0.3909, 0.5457, 0.591], ["Si", 0.2173, 0.2003, 0.5796], ["O", 0.4918, 0.9659, 0.841], ["Si", 0.4448, 0.1667, 0.6001], ["Al", 0.2426, 0.6847, 0.5061], ["O", 0.953, 0.3166, 0.8155], ["O", 0.6493, 0.6104, 0.9783], ["Si", 0.402, 0.8601, 0.6639], ["O", 0.9056, 0.1757, 0.5139], ["O", 0.9159, 0.4113, 0.436], ["O", 0.7288, 0.3004, 0.5499], ["O", 0.752, 0.2811, 0.9376], ["Si", 0.4748, 0.0604, 0.8782], ["O", 0.3923, 0.1553, 0.6437], ["O", 0.9912, 0.6676, 0.7845], ["O", 0.7683, 0.6673, 0.4701], ["O", 0.3393, 0.8676, 0.9802], ["O", 0.0225, 0.9769, 0.5355], ["Si", 0.5727, 0.6208, 0.9372], ["O", 0.2595, 0.5373, 0.497], ["O", 0.8327, 0.084, 0.8976], ["Si", 0.9399, 0.0045, 0.7711], ["O", 0.38, 0.9398, 0.4318], ["Al", 0.5214, 0.6526, 0.7936], ["O", 0.86, 0.4503, 0.9761], ["O", 0.9171, 0.4208, 0.7323], ["O", 0.8933, 0.8858, 0.7525], ["O", 0.1146, 0.7655, 0.515], ["O", 0.387, 0.7819, 0.8754], ["O", 0.8453, 0.0837, 0.7935], ["O", 0.0108, 0.2706, 0.6836], ["Si", 0.2251, 0.5616, 0.6923], ["O", 0.9085, 0.0688, 0.6622], ["O", 0.152, 0.1471, 0.0095], ["O", 0.8074, 0.2087, 0.7144], ["O", 0.3294, 0.3741, 0.8982], ["O", 0.6127, 0.05, 0.4442], ["O", 0.8106, 0.9519, 0.9618], ["O", 0.4347, 0.9839, 0.9165], ["Si", 0.7322, 0.7409, 0.5106], ["Si", 0.4991, 0.8044, 0.5352], ["Si", 0.8223, 0.6771, 0.5945], ["O", 0.1778, 0.6622, 0.8473], ["Si", 0.7667, 0.2163, 0.5144], ["O", 0.1758, 0.129, 0.6188], ["O", 0.9653, 0.4981, 0.662], ["O", 0.1614, 0.2688, 0.8412], ["Al", 0.3091, 0.7684, 0.7457], ["O", 0.0471, 0.9829, 0.8016], ["O", 0.5314, 0.5072, 0.8071], ["Si", 0.4529, 0.8323, 0.8348], ["O", 0.8171, 0.7036, 0.5476], ["O", 0.6829, 0.104, 0.5185], ["Si", 0.4082, 0.6, 0.6341], ["O", 0.4834, 0.7372, 0.9491], ["O", 0.9569, 0.5482, 0.8401], ["O", 0.7543, 0.2099, 0.6266], ["O", 0.1259, 0.9765, 0.9619], ["O", 0.2664, 0.6294, 0.7313], ["Al", 0.7271, 0.1941, 0.895], ["O", 0.9859, 0.2698, 0.9564], ["O", 0.5034, 0.3022, 0.5943], ["O", 0.3453, 0.1374, 0.5675], ["O", 0.7274, 0.627, 0.6861], ["O", 0.7722, 0.2836, 0.8551], ["O", 0.2199, 0.1312, 0.6943], ["Si", 0.1838, 0.9464, 0.7928], ["O", 0.0364, 0.7516, 0.9592], ["Al", 0.3864, 0.4025, 0.574], ["O", 0.5683, 0.0981, 0.5941], ["O", 0.3912, 0.8363, 0.7104], ["O", 0.7762, 0.4977, 0.8158], ["O", 0.1077, 0.611, 0.4297], ["Al", 0.351, 0.8899, 0.4799], ["O", 0.7446, 0.2826, 0.4717], ["Si", 0.101, 0.9041, 0.5044], ["O", 0.2068, 0.8297, 0.9128], ["Al", 0.7011, 0.749, 0.866], ["O", 0.2469, 0.0555, 0.7722], ["Si", 0.3546, 0.4376, 0.4859], ["Al", 0.8776, 0.4146, 0.8514], ["O", 0.6784, 0.4641, 0.739], ["O", 0.4116, 0.3843, 0.5242], ["O", 0.8036, 0.6505, 0.7587], ["Al", 0.6538, 0.4332, 0.7921], ["O", 0.2555, 0.3338, 0.5877], ["O", 0.6124, 0.1162, 0.9811], ["Si", 0.3817, 0.4133, 0.9389], ["Si", 0.8364, 0.9528, 0.9127], ["Al", 0.7855, 0.3441, 0.7351], ["O", 0.528, 0.9148, 0.6528], ["O", 0.7174, 0.7496, 0.6198], ["Al", 0.6552, 0.2428, 0.5901], ["O", 0.4359, 0.2995, 0.9625], ["O", 0.1422, 0.4588, 0.799], ["O", 0.5906, 0.1346, 0.8869], ["O", 0.9134, 0.4145, 0.9011], ["Si", 0.8743, 0.3517, 0.9403], ["Al", 0.6364, 0.9886, 0.4912], ["O", 0.2295, 0.9613, 0.4982], ["O", 0.5951, 0.7061, 0.5206], ["Al", 0.1641, 0.1379, 0.7399]]}, "structure_after_r2scan_melt": {"lattice_angstrom": [[11.361, 0.0, 0.0], [0.0, 11.361, 0.0], [0.0, 0.0, 34.019]], "sites_fractional": [["Ge", 0.0287, 0.0335, 0.4221], ["Ge", 0.236, 0.2573, 0.4287], ["Ge", 0.9955, 0.5114, 0.4001], ["Ge", 0.1987, 0.7133, 0.4191], ["Ge", 0.4602, 0.9939, 0.4138], ["Ge", 0.8004, 0.2937, 0.4214], ["Ge", 0.5278, 0.5379, 0.4282], ["Ge", 0.7326, 0.6233, 0.4462], ["Ge", 0.1326, 0.3713, 0.3715], ["Ge", 0.3625, 0.1555, 0.3756], ["Ge", 0.1209, 0.8769, 0.3796], ["Ge", 0.3746, 0.6198, 0.3834], ["Ge", 0.6213, 0.3816, 0.3837], ["Ge", 0.885, 0.1352, 0.3798], ["Ge", 0.6547, 0.8577, 0.3727], ["Ge", 0.859, 0.6446, 0.3677], ["Ge", 0.0026, 0.2524, 0.333], ["Ge", 0.251, 0.003, 0.3366], ["Ge", 0.0039, 0.7617, 0.3323], ["Ge", 0.2548, 0.501, 0.334], ["Ge", 0.5105, 0.2558, 0.3351], ["Ge", 0.7604, 0.007, 0.3357], ["Ge", 0.4959, 0.7504, 0.337], ["Ge", 0.7408, 0.4975, 0.3349], ["Ge", 0.125, 0.125, 0.2922], ["Ge", 0.375, 0.375, 0.2922], ["Ge", 0.125, 0.625, 0.2922], ["Ge", 0.375, 0.875, 0.2922], ["Ge", 0.625, 0.125, 0.2922], ["Ge", 0.875, 0.375, 0.2922], ["Ge", 0.625, 0.625, 0.2922], ["Ge", 0.875, 0.875, 0.2922], ["Ge", 0.0, 0.0, 0.2505], ["Ge", 0.25, 0.25, 0.2505], ["Ge", 0.0, 0.5, 0.2505], ["Ge", 0.25, 0.75, 0.2505], ["Ge", 0.5, 0.0, 0.2505], ["Ge", 0.75, 0.25, 0.2505], ["Ge", 0.5, 0.5, 0.2505], ["Ge", 0.75, 0.75, 0.2505], ["Ge", 0.125, 0.375, 0.2087], ["Ge", 0.375, 0.125, 0.2087], ["Ge", 0.125, 0.875, 0.2087], ["Ge", 0.375, 0.625, 0.2087], ["Ge", 0.625, 0.375, 0.2087], ["Ge", 0.875, 0.125, 0.2087], ["Ge", 0.625, 0.875, 0.2087], ["Ge", 0.875, 0.625, 0.2087], ["Ge", 0.0, 0.25, 0.167], ["Ge", 0.25, 0.0, 0.167], ["Ge", 0.0, 0.75, 0.167], ["Ge", 0.25, 0.5, 0.167], ["Ge", 0.5, 0.25, 0.167], ["Ge", 0.75, 0.0, 0.167], ["Ge", 0.5, 0.75, 0.167], ["Ge", 0.75, 0.5, 0.167], ["Ge", 0.125, 0.125, 0.1252], ["Ge", 0.375, 0.375, 0.1252], ["Ge", 0.125, 0.625, 0.1252], ["Ge", 0.375, 0.875, 0.1252], ["Ge", 0.625, 0.125, 0.1252], ["Ge", 0.875, 0.375, 0.1252], ["Ge", 0.625, 0.625, 0.1252], ["Ge", 0.875, 0.875, 0.1252], ["Ge", 0.9937, 0.9999, 0.0845], ["Ge", 0.2479, 0.2596, 0.0841], ["Ge", 0.9945, 0.5043, 0.0808], ["Ge", 0.2544, 0.7413, 0.0858], ["Ge", 0.4985, 0.0063, 0.0853], ["Ge", 0.7515, 0.2512, 0.0813], ["Ge", 0.4992, 0.5034, 0.0821], ["Ge", 0.7482, 0.7545, 0.0816], ["Ge", 0.1242, 0.3771, 0.0389], ["Ge", 0.3783, 0.1341, 0.0464], ["Ge", 0.1233, 0.8718, 0.049], ["Ge", 0.3757, 0.6304, 0.0373], ["Ge", 0.6325, 0.3853, 0.0417], ["Ge", 0.8739, 0.1196, 0.0358], ["Ge", 0.6076, 0.8775, 0.0433], ["Ge", 0.8764, 0.6356, 0.0361], ["Ge", 0.0404, 0.2125, 0.9996], ["Ge", 0.243, 0.0063, 0.0142], ["Ge", 0.0337, 0.7435, 0.9988], ["Ge", 0.2366, 0.5148, 0.9964], ["Ge", 0.5139, 0.244, 0.0043], ["Ge", 0.7106, 0.0154, 0.0009], ["Ge", 0.449, 0.8051, 0.0007], ["Ge", 0.7504, 0.5092, 0.9962], ["Si", 0.6561, 0.4808, 0.7091], ["O", 0.2492, 0.4867, 0.4949], ["Si", 0.1176, 0.4598, 0.5117], ["O", 0.526, 0.0501, 0.5653], ["O", 0.5179, 0.8027, 0.9559], ["Al", 0.3786, 0.6609, 0.8835], ["O", 0.9909, 0.2258, 0.8253], ["O", 0.3957, 0.6845, 0.488], ["Al", 0.115, 0.7896, 0.7906], ["Si", 0.2965, 0.3325, 0.7636], ["O", 0.8932, 0.8526, 0.6203], ["Si", 0.3501, 0.3466, 0.9329], ["O", 0.5219, 0.5037, 0.6966], ["Al", 0.5389, 0.6041, 0.808], ["Si", 0.7049, 0.3072, 0.7444], ["O", 0.8152, 0.0142, 0.7324], ["O", 0.9996, 0.0108, 0.4735], ["O", 0.1964, 0.7753, 0.4709], ["Al", 0.627, 0.7741, 0.8534], ["O", 0.3414, 0.4453, 0.7407], ["O", 0.7332, 0.2236, 0.5899], ["O", 0.0978, 0.8752, 0.7496], ["O", 0.0998, 0.7729, 0.6263], ["O", 0.6044, 0.9375, 0.4158], ["O", 0.1481, 0.1283, 0.4287], ["Si", 0.026, 0.2456, 0.6387], ["Si", 0.0527, 0.1116, 0.844], ["O", 0.6183, 0.203, 0.7584], ["O", 0.38, 0.9369, 0.5106], ["Si", 0.3475, 0.0752, 0.7406], ["O", 0.6716, 0.7237, 0.9039], ["O", 0.4653, 0.4725, 0.4723], ["O", 0.4992, 0.4691, 0.8287], ["O", 0.2889, 0.5369, 0.8578], ["O", 0.6439, 0.9004, 0.6964], ["O", 0.8307, 0.4367, 0.9593], ["O", 0.6181, 0.1381, 0.9855], ["O", 0.3438, 0.6447, 0.7], ["Al", 0.6224, 0.8609, 0.9261], ["O", 0.7679, 0.0609, 0.8838], ["Al", 0.6216, 0.0998, 0.6012], ["O", 0.1748, 0.0821, 0.8224], ["O", 0.6641, 0.4421, 0.7573], ["O", 0.1474, 0.3078, 0.6249], ["O", 0.249, 0.8631, 0.6896], ["O", 0.925, 0.5748, 0.7541], ["O", 0.7435, 0.585, 0.697], ["Si", 0.9916, 0.8224, 0.6536], ["Si", 0.0114, 0.5941, 0.7903], ["Si", 0.1022, 0.1877, 0.7268], ["O", 0.2885, 0.4676, 0.9499], ["O", 0.9657, 0.1411, 0.616], ["O", 0.3395, 0.9958, 0.7793], ["Al", 0.675, 0.1203, 0.9204], ["O", 0.1203, 0.5484, 0.6118], ["Si", 0.0951, 0.4159, 0.5987], ["O", 0.7864, 0.088, 0.8067], ["Si", 0.53, 0.9653, 0.6768], ["Al", 0.1236, 0.7159, 0.5136], ["O", 0.0829, 0.1385, 0.8902], ["O", 0.6454, 0.6008, 0.9719], ["Si", 0.7172, 0.9152, 0.7363], ["O", 0.9132, 0.2271, 0.543], ["O", 0.8995, 0.4147, 0.4262], ["O", 0.832, 0.4212, 0.5322], ["O", 0.1041, 0.366, 0.8827], ["Si", 0.4949, 0.0304, 0.8686], ["O", 0.4434, 0.0262, 0.7106], ["O", 0.1431, 0.6401, 0.7825], ["O", 0.4717, 0.815, 0.567], ["O", 0.3329, 0.906, 0.988], ["O", 0.9064, 0.9828, 0.5503], ["Si", 0.6129, 0.5994, 0.9242], ["O", 0.0506, 0.5818, 0.5169], ["O", 0.7721, 0.8681, 0.8376], ["Si", 0.1429, 0.9264, 0.7093], ["O", 0.3738, 0.8799, 0.4307], ["Al", 0.973, 0.357, 0.8488], ["O", 0.1402, 0.633, 0.9801], ["O", 0.3014, 0.3511, 0.812], ["O", 0.0189, 0.1152, 0.7538], ["O", 0.821, 0.8794, 0.4863], ["O", 0.3896, 0.3554, 0.8872], ["O", 0.2053, 0.0722, 0.7178], ["O", 0.1635, 0.3008, 0.7476], ["Si", 0.4215, 0.5596, 0.7258], ["O", 0.0388, 0.2249, 0.685], ["O", 0.1404, 0.0947, 0.9884], ["O", 0.8378, 0.2729, 0.7551], ["O", 0.6798, 0.4888, 0.9057], ["O", 0.7507, 0.7453, 0.3966], ["O", 0.477, 0.5899, 0.9156], ["O", 0.5677, 0.9037, 0.8782], ["Si", 0.7122, 0.8197, 0.5102], ["Si", 0.4918, 0.9336, 0.541], ["Si", 0.825, 0.8971, 0.5826], ["O", 0.6847, 0.6738, 0.8169], ["Si", 0.9001, 0.3218, 0.5054], ["O", 0.0854, 0.6097, 0.4305], ["O", 0.9445, 0.7283, 0.6837], ["O", 0.4568, 0.3073, 0.9612], ["Al", 0.3494, 0.7647, 0.6707], ["O", 0.211, 0.8536, 0.8228], ["O", 0.5439, 0.0946, 0.8303], ["Si", 0.3771, 0.4231, 0.8453], ["O", 0.7582, 0.802, 0.5565], ["O", 0.0304, 0.3654, 0.4894], ["Si", 0.1792, 0.6781, 0.6054], ["O", 0.4841, 0.7075, 0.8461], ["O", 0.0258, 0.4915, 0.8252], ["O", 0.9505, 0.371, 0.6114], ["O", 0.0336, 0.8036, 0.9512], ["O", 0.3177, 0.6873, 0.6209], ["Al", 0.1354, 0.5177, 0.8671], ["O", 0.0204, 0.2697, 0.9512], ["O", 0.2183, 0.7068, 0.559], ["O", 0.5672, 0.0671, 0.6471], ["O", 0.04, 0.9394, 0.6768], ["O", 0.8623, 0.3774, 0.881], ["O", 0.3661, 0.212, 0.7513], ["Si", 0.2735, 0.9794, 0.8217], ["O", 0.2443, 0.2501, 0.9338], ["Al", 0.383, 0.6948, 0.5712], ["O", 0.463, 0.8557, 0.657], ["O", 0.4846, 0.6238, 0.762], ["O", 0.6299, 0.9412, 0.7719], ["O", 0.6771, 0.6995, 0.4886], ["Al", 0.3497, 0.8259, 0.4779], ["O", 0.8162, 0.2586, 0.4728], ["Si", 0.943, 0.9247, 0.5053], ["O", 0.9627, 0.9983, 0.8434], ["Al", 0.8544, 0.6629, 0.7183], ["O", 0.3604, 0.9919, 0.8593], ["Si", 0.3817, 0.549, 0.502], ["Al", 0.1375, 0.7107, 0.927], ["O", 0.6973, 0.3451, 0.6968], ["O", 0.4063, 0.5561, 0.5489], ["O", 0.9619, 0.7279, 0.807], ["Al", 0.8074, 0.7597, 0.8008], ["O", 0.1309, 0.3949, 0.5549], ["O", 0.7092, 0.9709, 0.9495], ["Si", 0.7743, 0.3865, 0.917], ["Si", 0.8195, 0.0048, 0.8452], ["Al", 0.8715, 0.1275, 0.7626], ["O", 0.7916, 0.7868, 0.7491], ["O", 0.7535, 0.0142, 0.5957], ["Al", 0.8312, 0.3382, 0.5755], ["O", 0.7158, 0.2634, 0.9272], ["O", 0.0686, 0.6174, 0.8949], ["O", 0.5267, 0.0956, 0.9091], ["O", 0.2763, 0.7375, 0.9102], ["Si", 0.1145, 0.2544, 0.9153], ["Al", 0.8629, 0.1209, 0.5779], ["O", 0.0213, 0.8225, 0.5225], ["O", 0.6066, 0.9117, 0.5124], ["Al", 0.6289, 0.0865, 0.7902]]}, "structure_after_r2scan": {"lattice_angstrom": [[11.361, 0.0, 0.0], [0.0, 11.361, 0.0], [0.0, 0.0, 34.019]], "sites_fractional": [["Ge", 0.026, 0.0271, 0.423], ["Ge", 0.2364, 0.2495, 0.432], ["Ge", 0.9932, 0.5075, 0.4014], ["Ge", 0.1927, 0.7063, 0.4197], ["Ge", 0.4561, 0.9842, 0.4132], ["Ge", 0.7991, 0.2918, 0.4209], ["Ge", 0.5281, 0.5306, 0.4275], ["Ge", 0.7313, 0.6199, 0.4478], ["Ge", 0.134, 0.3664, 0.3744], ["Ge", 0.3567, 0.1475, 0.376], ["Ge", 0.1165, 0.8718, 0.3803], ["Ge", 0.3689, 0.6147, 0.3836], ["Ge", 0.62, 0.3762, 0.3838], ["Ge", 0.8844, 0.1326, 0.3798], ["Ge", 0.6538, 0.8494, 0.3716], ["Ge", 0.8585, 0.6392, 0.3671], ["Ge", 0.0028, 0.2503, 0.3333], ["Ge", 0.2476, 0.9959, 0.3363], ["Ge", 0.0006, 0.7582, 0.3324], ["Ge", 0.2523, 0.4994, 0.3345], ["Ge", 0.5057, 0.2501, 0.3361], ["Ge", 0.7598, 0.0053, 0.3353], ["Ge", 0.4922, 0.7421, 0.3366], ["Ge", 0.7388, 0.4924, 0.3341], ["Ge", 0.125, 0.125, 0.2922], ["Ge", 0.375, 0.375, 0.2922], ["Ge", 0.125, 0.625, 0.2922], ["Ge", 0.375, 0.875, 0.2922], ["Ge", 0.625, 0.125, 0.2922], ["Ge", 0.875, 0.375, 0.2922], ["Ge", 0.625, 0.625, 0.2922], ["Ge", 0.875, 0.875, 0.2922], ["Ge", 0.0, 0.0, 0.2505], ["Ge", 0.25, 0.25, 0.2505], ["Ge", 0.0, 0.5, 0.2505], ["Ge", 0.25, 0.75, 0.2505], ["Ge", 0.5, 0.0, 0.2505], ["Ge", 0.75, 0.25, 0.2505], ["Ge", 0.5, 0.5, 0.2505], ["Ge", 0.75, 0.75, 0.2505], ["Ge", 0.125, 0.375, 0.2087], ["Ge", 0.375, 0.125, 0.2087], ["Ge", 0.125, 0.875, 0.2087], ["Ge", 0.375, 0.625, 0.2087], ["Ge", 0.625, 0.375, 0.2087], ["Ge", 0.875, 0.125, 0.2087], ["Ge", 0.625, 0.875, 0.2087], ["Ge", 0.875, 0.625, 0.2087], ["Ge", 0.0, 0.25, 0.167], ["Ge", 0.25, 0.0, 0.167], ["Ge", 0.0, 0.75, 0.167], ["Ge", 0.25, 0.5, 0.167], ["Ge", 0.5, 0.25, 0.167], ["Ge", 0.75, 0.0, 0.167], ["Ge", 0.5, 0.75, 0.167], ["Ge", 0.75, 0.5, 0.167], ["Ge", 0.125, 0.125, 0.1252], ["Ge", 0.375, 0.375, 0.1252], ["Ge", 0.125, 0.625, 0.1252], ["Ge", 0.375, 0.875, 0.1252], ["Ge", 0.625, 0.125, 0.1252], ["Ge", 0.875, 0.375, 0.1252], ["Ge", 0.625, 0.625, 0.1252], ["Ge", 0.875, 0.875, 0.1252], ["Ge", 0.9919, 0.0006, 0.083], ["Ge", 0.2476, 0.2572, 0.0842], ["Ge", 0.9988, 0.5002, 0.0805], ["Ge", 0.2542, 0.7423, 0.0843], ["Ge", 0.4983, 0.0049, 0.0855], ["Ge", 0.7537, 0.2485, 0.0811], ["Ge", 0.5014, 0.503, 0.081], ["Ge", 0.7508, 0.7493, 0.0809], ["Ge", 0.126, 0.3715, 0.038], ["Ge", 0.3755, 0.1339, 0.0454], ["Ge", 0.1218, 0.8676, 0.0479], ["Ge", 0.3758, 0.628, 0.0363], ["Ge", 0.6314, 0.3793, 0.04], ["Ge", 0.8728, 0.1192, 0.0349], ["Ge", 0.6086, 0.8736, 0.0432], ["Ge", 0.88, 0.6289, 0.0355], ["Ge", 0.0411, 0.2088, 0.9974], ["Ge", 0.2429, 0.0017, 0.0129], ["Ge", 0.0373, 0.7389, 0.9972], ["Ge", 0.2401, 0.5097, 0.9947], ["Ge", 0.5124, 0.24, 0.0025], ["Ge", 0.7056, 0.0134, 0.9997], ["Ge", 0.4485, 0.8042, 0.9992], ["Ge", 0.7508, 0.5037, 0.9952], ["Si", 0.6571, 0.456, 0.7056], ["O", 0.2503, 0.4723, 0.4951], ["Si", 0.1181, 0.4451, 0.5119], ["O", 0.5194, 0.0379, 0.5673], ["O", 0.5194, 0.7978, 0.955], ["Al", 0.3791, 0.651, 0.8816], ["O", 0.9885, 0.2139, 0.8256], ["O", 0.3917, 0.6731, 0.4886], ["Al", 0.1138, 0.776, 0.7899], ["Si", 0.3014, 0.3127, 0.7617], ["O", 0.8899, 0.8295, 0.6189], ["Si", 0.3509, 0.3369, 0.9303], ["O", 0.5244, 0.4907, 0.6942], ["Al", 0.5391, 0.5923, 0.8066], ["Si", 0.7045, 0.2772, 0.7364], ["O", 0.8203, 0.9842, 0.7293], ["O", 0.9897, 0.0026, 0.4738], ["O", 0.1967, 0.7638, 0.4711], ["Al", 0.6267, 0.7629, 0.8522], ["O", 0.3482, 0.4266, 0.7396], ["O", 0.7365, 0.2058, 0.5908], ["O", 0.0967, 0.861, 0.7487], ["O", 0.096, 0.7559, 0.6243], ["O", 0.6009, 0.9296, 0.4137], ["O", 0.1459, 0.119, 0.4316], ["Si", 0.0283, 0.2243, 0.6381], ["Si", 0.053, 0.1004, 0.8439], ["O", 0.6222, 0.1715, 0.7514], ["O", 0.3725, 0.9263, 0.5131], ["Si", 0.3487, 0.056, 0.7387], ["O", 0.6704, 0.7141, 0.9024], ["O", 0.468, 0.463, 0.4715], ["O", 0.4983, 0.4584, 0.8268], ["O", 0.2902, 0.5264, 0.8559], ["O", 0.6439, 0.8794, 0.6936], ["O", 0.8322, 0.428, 0.959], ["O", 0.6076, 0.1276, 0.985], ["O", 0.3442, 0.6271, 0.6985], ["Al", 0.623, 0.8538, 0.925], ["O", 0.7676, 0.0506, 0.8796], ["Al", 0.6225, 0.0842, 0.602], ["O", 0.1761, 0.0723, 0.8226], ["O", 0.667, 0.4113, 0.7523], ["O", 0.1507, 0.2906, 0.6252], ["O", 0.2462, 0.842, 0.6878], ["O", 0.9242, 0.5529, 0.7532], ["O", 0.7476, 0.5572, 0.694], ["Si", 0.989, 0.8024, 0.6523], ["Si", 0.0116, 0.5796, 0.7886], ["Si", 0.1032, 0.1684, 0.7263], ["O", 0.2857, 0.4557, 0.9481], ["O", 0.9672, 0.1204, 0.6153], ["O", 0.3361, 0.9783, 0.7779], ["Al", 0.6771, 0.1103, 0.9164], ["O", 0.1219, 0.5318, 0.6122], ["Si", 0.0968, 0.3984, 0.5994], ["O", 0.7867, 0.0663, 0.8024], ["Si", 0.5282, 0.9454, 0.6748], ["Al", 0.1194, 0.7024, 0.5131], ["O", 0.0804, 0.1282, 0.8901], ["O", 0.6478, 0.5952, 0.97], ["Si", 0.7183, 0.8888, 0.7334], ["O", 0.9105, 0.2094, 0.5429], ["O", 0.8898, 0.4181, 0.4274], ["O", 0.8349, 0.4062, 0.5342], ["O", 0.105, 0.3563, 0.8811], ["Si", 0.4973, 0.0179, 0.8658], ["O", 0.4427, 0.0031, 0.7094], ["O", 0.1429, 0.626, 0.7816], ["O", 0.4689, 0.8002, 0.5672], ["O", 0.3349, 0.9049, 0.9854], ["O", 0.9016, 0.9659, 0.55], ["Si", 0.614, 0.589, 0.9229], ["O", 0.0518, 0.5678, 0.5154], ["O", 0.7716, 0.8533, 0.8353], ["Si", 0.1419, 0.909, 0.7077], ["O", 0.373, 0.8707, 0.4318], ["Al", 0.9724, 0.3463, 0.8484], ["O", 0.1444, 0.6266, 0.9774], ["O", 0.3046, 0.3347, 0.8095], ["O", 0.0213, 0.0963, 0.7543], ["O", 0.8123, 0.8655, 0.4867], ["O", 0.3899, 0.3441, 0.8847], ["O", 0.2065, 0.0548, 0.7163], ["O", 0.1685, 0.28, 0.7456], ["Si", 0.4236, 0.5414, 0.7241], ["O", 0.0412, 0.2039, 0.6845], ["O", 0.1381, 0.0891, 0.9867], ["O", 0.8378, 0.2432, 0.7458], ["O", 0.6781, 0.475, 0.9048], ["O", 0.7511, 0.7391, 0.3949], ["O", 0.4775, 0.5818, 0.9137], ["O", 0.5708, 0.8925, 0.8767], ["Si", 0.7027, 0.808, 0.5109], ["Si", 0.4852, 0.9216, 0.5426], ["Si", 0.8216, 0.877, 0.582], ["O", 0.683, 0.6601, 0.8156], ["Si", 0.8993, 0.3075, 0.5059], ["O", 0.0809, 0.6022, 0.4322], ["O", 0.9442, 0.7066, 0.6825], ["O", 0.4584, 0.3036, 0.959], ["Al", 0.3487, 0.7466, 0.6681], ["O", 0.2045, 0.8414, 0.8235], ["O", 0.5476, 0.0773, 0.8271], ["Si", 0.3768, 0.411, 0.8427], ["O", 0.7536, 0.7827, 0.5558], ["O", 0.0303, 0.349, 0.4902], ["Si", 0.1773, 0.6615, 0.6039], ["O", 0.4825, 0.6956, 0.8436], ["O", 0.0254, 0.478, 0.824], ["O", 0.9555, 0.3507, 0.6119], ["O", 0.0386, 0.7986, 0.9502], ["O", 0.3136, 0.6739, 0.6196], ["Al", 0.1353, 0.5076, 0.8652], ["O", 0.0239, 0.2663, 0.9494], ["O", 0.2133, 0.6928, 0.5574], ["O", 0.569, 0.0537, 0.6477], ["O", 0.0365, 0.9202, 0.6751], ["O", 0.8638, 0.3699, 0.8808], ["O", 0.3703, 0.1921, 0.7495], ["Si", 0.2709, 0.9653, 0.821], ["O", 0.2479, 0.2378, 0.9309], ["Al", 0.3813, 0.6793, 0.57], ["O", 0.4599, 0.8395, 0.654], ["O", 0.4857, 0.6081, 0.7602], ["O", 0.6308, 0.9164, 0.7696], ["O", 0.6637, 0.689, 0.4895], ["Al", 0.3457, 0.8164, 0.4792], ["O", 0.8166, 0.2502, 0.4719], ["Si", 0.9364, 0.9107, 0.5046], ["O", 0.9651, 0.9864, 0.8414], ["Al", 0.8543, 0.6388, 0.7166], ["O", 0.3621, 0.981, 0.8572], ["Si", 0.3822, 0.5355, 0.5017], ["Al", 0.139, 0.7029, 0.9247], ["O", 0.6896, 0.3218, 0.6898], ["O", 0.4095, 0.5428, 0.5484], ["O", 0.9586, 0.7113, 0.8057], ["Al", 0.8054, 0.7423, 0.7989], ["O", 0.1321, 0.3815, 0.5549], ["O", 0.7084, 0.9683, 0.9478], ["Si", 0.7756, 0.3761, 0.9171], ["Si", 0.8218, 0.9906, 0.8421], ["Al", 0.8708, 0.0999, 0.7577], ["O", 0.786, 0.7598, 0.7464], ["O", 0.7501, 0.9925, 0.5959], ["Al", 0.8327, 0.3205, 0.5765], ["O", 0.7221, 0.2499, 0.9276], ["O", 0.07, 0.608, 0.8935], ["O", 0.5281, 0.0912, 0.9047], ["O", 0.2778, 0.7288, 0.9078], ["Si", 0.116, 0.2455, 0.9136], ["Al", 0.862, 0.1009, 0.5778], ["O", 0.0167, 0.8078, 0.5198], ["O", 0.599, 0.9023, 0.5127], ["Al", 0.6313, 0.0624, 0.7863]]}, "definitions": "The barrier for holes is the channel's valence edge less the insulator's, and that for electrons is the insulator's conduction edge less the channel's. By our own rule, the glass's valence edge passes over one filled level for every 20 anions, which in oxides usually puts it 0.2 to 0.7 eV under the highest, and with nitrogen can put it further. Its conduction edge passes over up to as many empty levels that are spread over fewer than ten atoms.", "run_times": ["r²SCAN and HSE06 on the channel's crystal in our DFT code (8 atoms): 44 s on 16 vCPUs (Intel Xeon).", "melt, quench and vibrations of the glass with PET-MAD, 6 runs (112 atoms): 2,626 to 3,510 s each on 4 vCPUs (AMD EPYC).", "r²SCAN relaxation of the glass in our DFT code, 6 runs (112 atoms): 91 to 248 s each on 16 vCPUs (AMD EPYC, Intel Xeon).", "levels of the glass in our DFT code, once with HSE06 and twice with dielectric-dependent PBE0, 6 runs (112 atoms): 170 to 353 s each on 16 vCPUs (AMD EPYC, Intel Xeon).", "melt and quench of the insulator on the channel with PET-MAD, 4 runs (244 atoms): 674 to 1,560 s each on 16 vCPUs (AMD EPYC, Intel Xeon).", "r²SCAN dynamics of the stack in our DFT code, 156 runs (244 atoms): 673 to 4,149 s each on 16 vCPUs (AMD EPYC, Intel Xeon).", "r²SCAN relaxation of the stack in our DFT code, 8 runs (244 atoms): 205 to 465 s each on 16 vCPUs (AMD EPYC, Intel Xeon)."]}